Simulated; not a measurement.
{"material": "amorphous SiO₂/largely crystalline HfO₂ with an oxide layer of 75% Zr and 25% Sn", "family": "dipole layers between amorphous silica and largely crystalline hafnia", "design": {"dopant": "Zr", "codopant": "Sn", "share": 25}, "added_cations_1e14_per_cm2": {"Sn": 1.81, "Zr": 5.44}, "method": "Learned potentials made this structure. NEP89 quenched the two films, and PET-MAD relaxed them, and then, with every mass set to 25 u, melted the middle of the stack at 5000 K, held it at 3200 K for 4.5 ps, cooled it to 1400 K in 9 ps and then to 100 K, and relaxed it. r²SCAN at 500 eV (PAW, Γ point, dipole correction) then relaxed it for up to 12 steps, towards 0.12 eV/Å. Atoms tagged 0 stayed where the potentials put them, and those tagged 2 moved as one body. The undoped stacks' and crystalline oxides' values were calculated beforehand in the DFT code, with the same PAW files. A threshold shift is the vacuum step of a blank, which is the same stack with a layer of HfO₂, less this stack's.", "check_against_measurements": "This method missed its check: for six elements, differences between mean shifts were 0.32 V off, where 0.25 was allowed and predicting no change gives 0.44. That supports a large change's direction, and not its size. The other quantities are unchecked. No measured shift was compared for Sn. No measured shift was compared for Zr.", "limits": "There is no silicon channel, gate metal or fixed charge, and the layer was put at the interface by hand. The potentials have no explicit long-range electrostatics. PET-MAD's energies favour large dipoles more than r²SCAN's do, so it probably exaggerates differences between layers. The slab's free faces can set its gap. The melt's height is fixed by an assumed volume for each oxide, which the added thickness mostly repeats.", "note": "This is one small glass. Its step scatters from glass to glass by 0.6 to 1.2 V, depending on the layer, so only the mean of many is a prediction. A state's shares are as the DFT code divides it among the atoms, and another division would give other shares.", "zero_of_the_shifts": "The blank only adds HfO₂ to HfO₂, which should shift nothing, yet its vacuum step lies 0.26 ± 0.05 V from that of the stack with no layer, for an unknown cause. So the zero of these shifts is unsure by about that much, and those from the blank were mostly more negative than the measured ones. This layer's mean shift is negative from the blank and positive from the stack with no layer, so the calculation doesn't show which way it moves a threshold.", "threshold_shift_of_all_cells_V": {"mean": -0.15, "standard_error": 0.069, "cells": 124, "mean_from_the_stack_with_no_layer": 0.107}, "r2SCAN": {"vacuum_step_hafnia_less_silica_eV": -2.683, "slab_gap_eV": 3.824, "highest_filled_state_shares": {"O": 0.96, "Si": 0.04, "Hf": 0.0, "Zr": 0.0, "Sn": 0.0}, "lowest_empty_state_shares": {"O": 0.45, "Si": 0.01, "Hf": 0.21, "Zr": 0.23, "Sn": 0.09}, "threshold_shift_V": 0.297, "largest_force_left_eV_per_angstrom": 0.103, "dopants": {"Sn": {"effective_coordination_number": 4.69, "oxygen_bond_angstrom": 2.011, "share_of_its_oxygens_on_Si": 0.67, "share_of_its_oxygens_on_Hf": 0.22}, "Zr": {"effective_coordination_number": 4.42, "oxygen_bond_angstrom": 2.025, "share_of_its_oxygens_on_Si": 0.23, "share_of_its_oxygens_on_Hf": 0.59}}, "Si_O_Si_bridges": 41, "oxygens_on_one_Si": 15, "O_O_bonds": 0}, "structure_from_the_learned_potentials": {"cell_angstrom": [10.5, 10.5, 29.0], "elements": "O Si Si Si O O O Si O O O Si Si O Si O Si Si Si O Si O O Si O O O Si Si O O O O O Si O O Si O O Si O O O O Si O O Si O O O O Si O Si O O O Si Si O O Si O O O O O O O O Hf O O Hf O O O O Hf O O Hf Hf O Hf O O O Hf O Hf O O O O O Hf O Hf O O O Hf O O Hf O O Hf Hf O O Hf O O O O Hf Hf O O O O Hf O Hf O O Hf O O O Hf O O O Hf O Hf O O Hf O Zr O O O O O O Zr O Sn Zr O Sn Zr O O O O Zr Zr O O O", "tags": "111000111110010001101110010110011100010110000011001010110000011100100001212122111212211222111112212121112212111121222211221111222212112222221121111111111111111111111111", "positions_angstrom": [[2.26, 5.746, 10.855], [3.585, 4.834, 11.036], [6.348, 7.467, 8.995], [1.159, 3.825, 5.824], [6.919, 7.622, 5.84], [6.469, 1.469, 6.061], [9.89, 4.296, 9.799], [8.644, 3.616, 10.644], [9.976, 0.231, 12.657], [7.746, 0.561, 11.068], [0.611, 8.027, 14.094], [8.874, 3.632, 6.149], [10.361, 4.846, 8.325], [6.596, 8.392, 16.007], [3.841, 4.795, 5.628], [1.033, 4.197, 7.411], [7.846, 0.888, 6.739], [7.159, 1.234, 9.7], [4.699, 10.017, 9.746], [4.77, 3.497, 5.229], [8.517, 7.057, 13.225], [9.987, 0.868, 9.998], [9.665, 6.687, 12.097], [8.081, 8.376, 6.724], [1.217, 0.791, 8.061], [7.65, 4.539, 11.516], [1.856, 8.238, 7.242], [5.632, 1.021, 19.041], [0.587, 10.443, 9.301], [8.982, 2.022, 6.443], [10.392, 9.069, 8.693], [9.628, 5.346, 19.712], [5.485, 8.599, 9.746], [8.755, 6.29, 14.669], [2.26, 1.358, 6.958], [3.602, 4.779, 7.227], [3.718, 9.927, 8.451], [9.28, 1.008, 11.461], [2.317, 4.683, 5.036], [7.598, 2.796, 9.699], [2.403, 4.154, 13.596], [7.567, 8.204, 8.283], [1.594, 2.268, 5.809], [10.159, 4.002, 5.198], [4.715, 6.122, 5.306], [6.066, 3.047, 6.112], [6.953, 6.442, 10.04], [5.59, 0.865, 9.619], [0.318, 7.854, 7.717], [0.245, 6.421, 8.491], [1.566, 10.137, 10.556], [8.157, 9.908, 6.182], [1.222, 3.051, 13.743], [4.162, 3.597, 8.169], [9.303, 2.61, 11.732], [6.599, 5.759, 11.449], [7.372, 3.883, 5.588], [3.384, 2.216, 7.77], [7.768, 0.681, 8.324], [3.17, 9.232, 7.075], [5.41, 7.195, 6.316], [3.939, 3.972, 9.706], [8.355, 8.638, 13.544], [2.566, 9.764, 11.792], [5.585, 6.609, 7.831], [2.811, 0.039, 6.182], [4.006, 10.172, 11.188], [9.612, 7.793, 6.596], [8.996, 4.578, 7.472], [4.389, 8.449, 6.384], [5.712, 3.369, 7.684], [2.226, 8.689, 20.232], [4.242, 0.008, 23.536], [5.958, 3.22, 15.339], [5.715, 0.009, 22.151], [8.375, 10.462, 19.805], [2.95, 8.766, 23.908], [8.235, 7.007, 21.957], [1.824, 1.774, 20.372], [1.593, 0.127, 18.349], [2.479, 10.338, 15.28], [8.238, 3.508, 21.958], [9.595, 0.397, 18.129], [4.243, 3.508, 23.539], [6.827, 5.261, 22.442], [0.857, 4.759, 16.221], [0.616, 5.119, 18.267], [5.71, 7.01, 22.149], [0.144, 1.758, 23.959], [0.143, 8.76, 23.961], [0.422, 1.792, 18.869], [7.531, 6.812, 18.282], [8.441, 3.653, 19.758], [7.164, 3.775, 18.182], [9.729, 8.718, 19.487], [2.989, 0.009, 21.95], [5.39, 8.757, 23.964], [4.625, 7.205, 18.413], [9.495, 3.508, 23.539], [6.83, 1.562, 20.152], [1.576, 5.263, 22.437], [4.334, 4.116, 17.975], [9.175, 3.123, 15.311], [1.794, 5.227, 20.214], [1.58, 1.76, 22.435], [0.459, 7.012, 22.146], [7.001, 10.482, 18.337], [6.83, 1.758, 22.444], [7.295, 8.751, 20.389], [9.447, 1.83, 20.232], [8.161, 7.139, 16.345], [8.526, 7.139, 19.93], [5.715, 3.51, 22.152], [4.725, 10.117, 19.102], [1.579, 8.761, 22.434], [0.464, 0.01, 22.145], [0.141, 5.26, 23.961], [5.388, 5.26, 23.965], [3.27, 6.938, 15.324], [3.256, 3.606, 19.785], [9.492, 7.009, 23.538], [8.241, 0.002, 21.958], [4.396, 5.296, 20.117], [2.449, 10.386, 13.305], [2.034, 6.543, 18.011], [0.099, 9.172, 17.657], [2.987, 3.511, 21.954], [9.497, 0.006, 23.538], [8.201, 5.261, 23.912], [8.204, 1.761, 23.913], [2.965, 0.043, 19.84], [2.947, 5.265, 23.908], [4.344, 9.687, 15.93], [2.707, 1.699, 15.985], [6.828, 8.759, 22.442], [2.983, 7.018, 21.952], [0.462, 3.511, 22.146], [2.951, 1.762, 23.907], [4.24, 7.011, 23.537], [5.391, 1.758, 23.964], [3.059, 6.856, 19.725], [6.051, 5.944, 16.51], [8.201, 8.758, 23.914], [5.876, 5.433, 18.581], [2.477, 8.171, 11.949], [4.23, 3.081, 16.276], [10.107, 6.914, 17.273], [0.433, 0.528, 15.373], [1.787, 3.344, 18.351], [7.109, 5.273, 20.315], [9.77, 3.317, 18.097], [3.231, 3.826, 12.267], [4.759, 7.477, 16.412], [1.622, 8.786, 16.38], [1.125, 6.825, 12.166], [7.545, 2.763, 16.309], [4.996, 5.529, 11.486], [9.837, 9.663, 14.307], [6.275, 10.313, 16.457], [1.624, 5.613, 13.669], [5.504, 1.614, 17.445], [9.179, 8.983, 16.19], [7.545, 0.897, 15.539], [1.342, 6.767, 15.6], [0.557, 2.785, 15.507], [3.322, 4.143, 14.908], [4.325, 1.884, 19.744], [7.023, 6.675, 12.703]]}, "structure_after_r2SCAN": {"cell_angstrom": [10.5, 10.5, 29.0], "elements": "O Si Si Si O O O Si O O O Si Si O Si O Si Si Si O Si O O Si O O O Si Si O O O O O Si O O Si O O Si O O O O Si O O Si O O O O Si O Si O O O Si Si O O Si O O O O O O O O Hf O O Hf O O O O Hf O O Hf Hf O Hf O O O Hf O Hf O O O O O Hf O Hf O O O Hf O O Hf O O Hf Hf O O Hf O O O O Hf Hf O O O O Hf O Hf O O Hf O O O Hf O O O Hf O Hf O O Hf O Zr O O O O O O Zr O Sn Zr O Sn Zr O O O O Zr Zr O O O", "tags": "111000111110010001101110010110011100010110000011001010110000011100100001212122111212211222111112212121112212111121222211221111222212112222221121111111111111111111111111", "positions_angstrom": [[2.286, 5.594, 10.854], [3.647, 4.747, 11.035], [6.358, 7.448, 8.988], [1.159, 3.825, 5.824], [6.919, 7.622, 5.84], [6.469, 1.469, 6.061], [9.921, 4.267, 9.8], [8.684, 3.582, 10.65], [9.98, 0.2, 12.712], [7.776, 0.536, 11.082], [0.777, 7.813, 14.01], [8.874, 3.632, 6.149], [10.361, 4.846, 8.325], [6.813, 8.004, 15.965], [3.841, 4.795, 5.628], [1.033, 4.197, 7.411], [7.846, 0.888, 6.739], [7.181, 1.211, 9.712], [4.725, 9.995, 9.722], [4.77, 3.497, 5.229], [8.608, 6.904, 13.12], [10.026, 0.849, 10.039], [9.741, 6.594, 11.972], [8.081, 8.376, 6.724], [1.217, 0.791, 8.061], [7.685, 4.507, 11.518], [1.856, 8.238, 7.242], [5.892, 0.628, 18.848], [0.599, 10.431, 9.293], [8.982, 2.022, 6.443], [10.392, 9.069, 8.693], [9.87, 4.927, 19.568], [5.498, 8.575, 9.742], [8.899, 6.035, 14.499], [2.26, 1.358, 6.958], [3.602, 4.779, 7.227], [3.718, 9.927, 8.451], [9.307, 0.979, 11.49], [2.317, 4.683, 5.036], [7.628, 2.768, 9.722], [2.475, 3.909, 13.508], [7.567, 8.204, 8.283], [1.594, 2.268, 5.809], [10.159, 4.002, 5.198], [4.715, 6.122, 5.306], [6.066, 3.047, 6.112], [6.946, 6.401, 10.026], [5.612, 0.844, 9.633], [0.318, 7.854, 7.717], [0.245, 6.421, 8.491], [1.587, 10.083, 10.531], [8.157, 9.908, 6.182], [1.333, 2.765, 13.639], [4.162, 3.597, 8.169], [9.335, 2.584, 11.755], [6.617, 5.708, 11.43], [7.372, 3.883, 5.588], [3.384, 2.216, 7.77], [7.768, 0.681, 8.324], [3.17, 9.232, 7.075], [5.41, 7.195, 6.316], [4.022, 3.936, 9.706], [8.487, 8.467, 13.53], [2.607, 9.638, 11.706], [5.585, 6.609, 7.831], [2.811, 0.039, 6.182], [4.04, 10.123, 11.173], [9.612, 7.793, 6.596], [8.996, 4.578, 7.472], [4.389, 8.449, 6.384], [5.712, 3.369, 7.684], [2.497, 8.272, 20.084], [4.523, -0.425, 23.382], [6.088, 2.797, 15.087], [5.995, -0.424, 21.998], [8.606, 10.038, 19.648], [3.23, 8.332, 23.755], [8.515, 6.574, 21.803], [2.097, 1.36, 20.219], [1.857, -0.279, 18.212], [2.668, 9.978, 15.192], [8.518, 3.075, 21.804], [9.847, -0.026, 18.044], [4.523, 3.075, 23.385], [7.107, 4.828, 22.289], [1.03, 4.42, 16.115], [0.868, 4.714, 18.149], [5.99, 6.576, 21.995], [0.424, 1.325, 23.806], [0.423, 8.326, 23.808], [0.671, 1.376, 18.744], [7.763, 6.368, 18.122], [8.682, 3.226, 19.583], [7.424, 3.369, 17.988], [9.968, 8.287, 19.384], [3.269, -0.424, 21.797], [5.671, 8.324, 23.81], [4.866, 6.799, 18.277], [9.775, 3.075, 23.386], [7.081, 1.154, 19.988], [1.856, 4.83, 22.283], [4.572, 3.691, 17.84], [9.341, 2.812, 15.191], [2.057, 4.804, 20.072], [1.86, 1.327, 22.282], [0.739, 6.578, 21.992], [7.242, 10.103, 18.161], [7.11, 1.325, 22.29], [7.527, 8.321, 20.229], [9.699, 1.418, 20.1], [8.425, 6.81, 16.228], [8.757, 6.708, 19.771], [5.995, 3.076, 21.998], [4.966, 9.724, 18.876], [1.859, 8.328, 22.281], [0.744, -0.423, 21.992], [0.421, 4.827, 23.808], [5.668, 4.827, 23.811], [3.454, 6.571, 15.188], [3.512, 3.186, 19.624], [9.773, 6.576, 23.385], [8.521, -0.431, 21.805], [4.652, 4.874, 19.978], [2.496, 10.165, 13.255], [2.27, 6.15, 17.884], [0.347, 8.768, 17.565], [3.267, 3.078, 21.801], [9.778, -0.427, 23.384], [8.481, 4.828, 23.759], [8.484, 1.328, 23.76], [3.236, -0.369, 19.679], [3.227, 4.832, 23.754], [4.55, 9.304, 15.737], [2.954, 1.331, 15.847], [7.108, 8.326, 22.288], [3.263, 6.585, 21.799], [0.742, 3.078, 21.993], [3.231, 1.328, 23.754], [4.52, 6.578, 23.383], [5.671, 1.325, 23.811], [3.322, 6.44, 19.579], [6.196, 5.503, 16.358], [8.481, 8.325, 23.761], [6.107, 5.014, 18.418], [2.532, 8.036, 11.77], [4.394, 2.746, 16.087], [10.347, 6.56, 17.158], [0.626, 0.222, 15.397], [2.038, 2.938, 18.197], [7.359, 4.833, 20.158], [10.038, 2.903, 17.972], [3.332, 3.652, 12.196], [4.969, 7.067, 16.266], [1.854, 8.402, 16.286], [1.197, 6.696, 12.135], [7.672, 2.394, 16.082], [5.02, 5.473, 11.532], [9.968, 9.483, 14.259], [6.47, 9.936, 16.27], [1.667, 5.358, 13.585], [5.761, 1.253, 17.26], [9.404, 8.639, 16.123], [7.799, 0.497, 15.374], [1.534, 6.438, 15.492], [0.718, 2.462, 15.412], [3.396, 3.853, 14.826], [4.589, 1.469, 19.582], [7.072, 6.63, 12.672]]}, "run_times": ["melt and quench of 2 cells with the learned potential PET-MAD, 64 runs (168 atoms): 4,384 to 7,392 s each on 4 vCPUs (AMD EPYC).", "r²SCAN relaxation, 128 runs (168 atoms): 112 to 1,447 s each on 16 vCPUs (AMD EPYC, Intel Xeon).", "HSE06 single point, 4 runs (168 atoms): 461 to 690 s each on 16 vCPUs (AMD EPYC, Intel Xeon)."]}